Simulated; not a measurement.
{"formula": "Ca3SnSe4", "space_group": "P4/mmm", "property": "electronic permittivity and Born charges", "method": {"name": "HSE06 perturbation theory, with the ions held, on the structure from r²SCAN+rVV10", "program": "dft", "known_error": "In our tests of HSE06 on 19 crystals without moments, the electronic permittivity was typically 2% from the measured one, and at worst 35% too low."}, "notes": ["The structure's stability wasn't tested in HSE06.", "The values leave out spin–orbit coupling."], "caution": "Some of these results are doubtful; see the notes after them.", "values": {"electronic_permittivity": null, "refractive_index": null, "principal_refractive_indices": null, "birefringence": null, "reflectance_below_the_gap": null, "electronic_polarisability_Å3_per_formula_unit": null, "electronic_permittivity_tensor": null, "born_charges_e": null}, "structure": {"cell": {"a": 4.193, "c": 11.908}, "sites": [["Ca", "1a", 0, 0, 0], ["Ca", "2h", 0.5, 0.5, 0.2494], ["Sn", "1b", 0, 0, 0.5], ["Se", "1c", 0.5, 0.5, 0], ["Se", "1d", 0.5, 0.5, 0.5], ["Se", "2g", 0, 0, 0.2478]], "relaxed_in": "r²SCAN+rVV10", "starting_structure": "a calculated one, made by putting other elements into a structure from the Materials Project or the Crystallography Open Database and relaxing it with the learned potential PET-OMat"}, "ground_state": {"method": "r²SCAN+rVV10", "program": "dft", "energy_above_hull_meV_per_atom": 22, "magnetic_order": "none"}, "notes_on_the_results": {"notes": ["The field's first k-mesh was too coarse, so HSE06's response is from a finer one.", "The numbers that follow are only as calculated, and are too unsure to count as results. The response to a field didn't converge with the k-points of our usual mesh, nor with those of a finer one. The DFT code puts the error of ε∞ at 0.79.", "Electronic permittivity ε∞, with the ions held: 11.68 in the plane of a and b and 6.43 along c, with a mean of 9.93. Well below the gap and above the vibrations, the mean gives a refractive index of 3.151, and the birefringence is 0.882, with the lower index for a field along c.", "Born charges in e, as means over directions: Ca1 +2.49 (principal values +2.34, +2.34 and +2.81), Ca2 +2.16, Sn +5.11 (principal values +3.57, +5.88 and +5.88), Se1 −2.41 (principal values −2.77, −2.23 and −2.23), Se2 −4.58 (principal values −6.03, −6.03 and −1.67), Se3 −2.47 (principal values −3.14, −2.14 and −2.14).", "Where the gap without exact exchange is narrow or closed, as it is here, HSE06's electronic permittivity can be far off.", "The remaining notes are on the crystal's structure and ground state.", "In r²SCAN+rVV10, a gap as narrow as this crystal's is often half the real one, or less."]}, "run_times": {"this_property": ["HSE06 single point (8 atoms, 36 k-points): 11 s on 16 vCPUs (AMD EPYC).", "HSE06 DFPT permittivity and Born charges with their ground state (8 atoms, 36 k-points): 8.1 min on 16 vCPUs (AMD EPYC).", "HSE06 DFPT permittivity and Born charges with their ground state (8 atoms, 144 k-points, 1,400-point k-mesh for the field's response in a reduced basis, 4×4×4 k-mesh for the exact exchange in that response): 49 min on 32 vCPUs (AMD EPYC).", "Together these used 28 vCPU-hours."]}}